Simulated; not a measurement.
{"material": "amorphous Hf₀.₆Ta₀.₄O₂.₂ on InP", "family": "amorphous insulators on silicon, germanium and other cubic channels", "design": {"channel": "InP", "host": "Hf", "guest": "Ta", "share": 0.4, "nitrogen": 0}, "what": "one periodic stack of amorphous Hf₀.₆Ta₀.₄O₂.₂ and InP(001), with two interfaces", "formula": "Hf27In48Ta18O111P40", "method": "A stack is periodic, with two abrupt interfaces on InP(001), and has no native oxide, interlayer, hydrogen or fixed charge. Both of the channel's faces end in In. The insulator has just enough extra anions to take the electrons of the faces' cut bonds. The insulator was melted and quenched between the faces by the learned potential PET-MAD, with every mass set to 25 u, under restraints that keep the channel whole, its back bonds free of anions, the anions apart and the film unpolarised. Then r²SCAN relaxed it for up to about eight steps at one k-point, with the channel's inner planes held, and lined up the two sides by the potentials at their atoms. The insulator's edges are medians over 6 cells of the glass alone, which PET-MAD quenched and r²SCAN relaxed. They are from PBE0 with 1/ε∞ of exact exchange, in one snapshot of PET-MAD's zero-point and 300 K vibrations. The channel's edges are HSE06's at r²SCAN's lattice, with the valence edge raised as spin–orbit coupling raises r²SCAN's. The code is our DFT code, but for the channel's lattice and spin–orbit shift and the glass's ε∞, which are VASP's.", "check_against_measurements": {"summary": "This method failed its check, against internal photoemission from one group on 12 channels and photoemission from seven groups on silicon. Between channels, a change in the insulator's conduction edge over the channel's valence edge was 0.68 eV off (root mean square), where 0.5 was allowed and predicting no change gives 0.70. A change of insulator was 0.69 eV off for electrons, against 0.64, and 0.87 for holes, against 0.92. Without silica, both were about twice as far off as predicting no change. Against internal photoemission, the conduction edges of insulators other than silica lay 0.5 eV too low on silicon, on average, and 0.5 eV too high on germanium. Barriers for holes were 0.7 eV too high on average, and Al₂O₃'s and HfO₂'s on silicon 0.9 to 2.3 eV too high. Nine of the alloy channels weren't compared, SiGe among them. The channel's gap, which the barrier for electrons subtracts, is unchecked, as are the density, the permittivity and the bonds.", "properties": {}}, "caveats": ["The potential feels no long-range field, and it sets where the ions near the interface end up, and so the interface's dipole. Melting eight pairs again in r²SCAN moved their mean barriers by up to 0.7 eV, and the standard errors leave that out.", "A stack has a gap if r²SCAN gives it over 0.3 eV at its one k-point. The others are averaged in, and the mean is unsound if they are the majority.", "By our own rule, a cell is partly crystallised if its cations' strongest Bragg peak is over half a perfect crystal's. Glassy ones have 0.15 to 0.4 of it, and some lie between.", "The hybrid's gaps of these glasses can miss those of real films by about 2 eV either way. Silica's is 9.9 eV against a measured 8.9 (Afanas'ev and Stesmans, 2000)."], "this_stack": {"electron_barrier_ev": 2.233, "hole_barrier_ev": 2.347, "r2scan_gap_at_one_k_point_ev": 1.717}, "mean_of_all_stacks": {"electron_barrier_ev": 2.285, "hole_barrier_ev": 2.296, "percent_with_a_gap": 100.0}, "partly_crystallised": false, "strongest_bragg_peak_of_the_cations": 0.211, "mean_atom_of_the_channel_faces": {"bonds_to_insulator_anions": 2.562, "bonds_to_insulator_cations": 0.125, "bonds_along_the_face": 0.0, "share_with_under_four_bonds": 0.062}, "largest_force_left_ev_angstrom": 0.274, "quench_ps": 13.8, "structure_from_learned_potential": {"lattice_angstrom": [[11.81, 0.0, 0.0], [0.0, 11.81, 0.0], [0.0, 0.0, 34.303]], "sites_fractional": [["In", 0.9778, 0.9884, 0.4288], ["In", 0.2664, 0.279, 0.4289], ["In", 0.9849, 0.494, 0.4327], ["In", 0.2829, 0.7897, 0.4205], ["In", 0.5213, 0.0201, 0.4414], ["In", 0.746, 0.2715, 0.4344], ["In", 0.5197, 0.5101, 0.4366], ["In", 0.7535, 0.7732, 0.4391], ["P", 0.1241, 0.3862, 0.3868], ["P", 0.3834, 0.1311, 0.388], ["P", 0.1229, 0.885, 0.3854], ["P", 0.386, 0.6269, 0.3907], ["P", 0.6289, 0.3876, 0.3858], ["P", 0.8686, 0.1328, 0.3884], ["P", 0.6266, 0.8858, 0.3916], ["P", 0.8745, 0.6365, 0.3916], ["In", 0.001, 0.2512, 0.3451], ["In", 0.2587, 0.0123, 0.3441], ["In", 0.0007, 0.7484, 0.3449], ["In", 0.2541, 0.5059, 0.3445], ["In", 0.5042, 0.254, 0.3448], ["In", 0.7502, 0.003, 0.3451], ["In", 0.5087, 0.757, 0.3457], ["In", 0.7578, 0.509, 0.345], ["P", 0.125, 0.125, 0.3012], ["P", 0.375, 0.375, 0.3012], ["P", 0.125, 0.625, 0.3012], ["P", 0.375, 0.875, 0.3012], ["P", 0.625, 0.125, 0.3012], ["P", 0.875, 0.375, 0.3012], ["P", 0.625, 0.625, 0.3012], ["P", 0.875, 0.875, 0.3012], ["In", 0.0, 0.0, 0.2582], ["In", 0.25, 0.25, 0.2582], ["In", 0.0, 0.5, 0.2582], ["In", 0.25, 0.75, 0.2582], ["In", 0.5, 0.0, 0.2582], ["In", 0.75, 0.25, 0.2582], ["In", 0.5, 0.5, 0.2582], ["In", 0.75, 0.75, 0.2582], ["P", 0.125, 0.375, 0.2152], ["P", 0.375, 0.125, 0.2152], ["P", 0.125, 0.875, 0.2152], ["P", 0.375, 0.625, 0.2152], ["P", 0.625, 0.375, 0.2152], ["P", 0.875, 0.125, 0.2152], ["P", 0.625, 0.875, 0.2152], ["P", 0.875, 0.625, 0.2152], ["In", 0.0, 0.25, 0.1721], ["In", 0.25, 0.0, 0.1721], ["In", 0.0, 0.75, 0.1721], ["In", 0.25, 0.5, 0.1721], ["In", 0.5, 0.25, 0.1721], ["In", 0.75, 0.0, 0.1721], ["In", 0.5, 0.75, 0.1721], ["In", 0.75, 0.5, 0.1721], ["P", 0.125, 0.125, 0.1291], ["P", 0.375, 0.375, 0.1291], ["P", 0.125, 0.625, 0.1291], ["P", 0.375, 0.875, 0.1291], ["P", 0.625, 0.125, 0.1291], ["P", 0.875, 0.375, 0.1291], ["P", 0.625, 0.625, 0.1291], ["P", 0.875, 0.875, 0.1291], ["In", 0.0013, 0.0048, 0.0831], ["In", 0.2458, 0.25, 0.0845], ["In", 0.9962, 0.5071, 0.0876], ["In", 0.2474, 0.7529, 0.0848], ["In", 0.4985, 0.0009, 0.0865], ["In", 0.7465, 0.2522, 0.0872], ["In", 0.495, 0.5036, 0.0871], ["In", 0.7469, 0.7558, 0.0868], ["P", 0.125, 0.3905, 0.0451], ["P", 0.3712, 0.1174, 0.0427], ["P", 0.1334, 0.8826, 0.0392], ["P", 0.3736, 0.6245, 0.0426], ["P", 0.6212, 0.3785, 0.0456], ["P", 0.8657, 0.1321, 0.0419], ["P", 0.6233, 0.8784, 0.0431], ["P", 0.8759, 0.6353, 0.0451], ["In", 0.978, 0.2839, 0.0078], ["In", 0.284, 0.9753, 0.9938], ["In", 0.0017, 0.7554, 0.0007], ["In", 0.2466, 0.5067, 0.9984], ["In", 0.4984, 0.2488, 0.0055], ["In", 0.7431, 0.0045, 0.9992], ["In", 0.5061, 0.7436, 0.0026], ["In", 0.7379, 0.5169, 0.0078], ["O", 0.4608, 0.0186, 0.9162], ["O", 0.1083, 0.9427, 0.4834], ["O", 0.7737, 0.5013, 0.9018], ["Hf", 0.0274, 0.586, 0.8181], ["O", 0.4587, 0.2393, 0.913], ["O", 0.5748, 0.6188, 0.5628], ["O", 0.4098, 0.1275, 0.4773], ["Hf", 0.6306, 0.5979, 0.9174], ["Hf", 0.9572, 0.2869, 0.5956], ["O", 0.2938, 0.0273, 0.5378], ["O", 0.2416, 0.054, 0.9412], ["Hf", 0.1707, 0.4955, 0.5165], ["Ta", 0.6207, 0.941, 0.8276], ["O", 0.1617, 0.12, 0.8639], ["Hf", 0.7295, 0.6447, 0.6863], ["O", 0.6287, 0.3954, 0.4792], ["O", 0.0215, 0.5664, 0.4883], ["O", 0.363, 0.1353, 0.8364], ["O", 0.708, 0.23, 0.9097], ["O", 0.2755, 0.2303, 0.7074], ["O", 0.7443, 0.7325, 0.7394], ["O", 0.605, 0.5653, 0.8572], ["Hf", 0.6493, 0.5437, 0.5111], ["Ta", 0.2424, 0.0491, 0.8179], ["O", 0.9699, 0.6418, 0.764], ["O", 0.7089, 0.5465, 0.6302], ["O", 0.333, 0.6904, 0.8334], ["Hf", 0.1616, 0.5188, 0.6105], ["O", 0.7997, 0.3116, 0.6176], ["Hf", 0.5032, 0.2702, 0.4883], ["O", 0.0536, 0.0127, 0.5601], ["O", 0.8028, 0.7519, 0.6469], ["O", 0.8507, 0.4158, 0.9752], ["O", 0.5309, 0.3664, 0.6172], ["O", 0.1005, 0.4126, 0.7091], ["Hf", 0.974, 0.7354, 0.6386], ["O", 0.1553, 0.9205, 0.7247], ["O", 0.5499, 0.8689, 0.7102], ["O", 0.4864, 0.576, 0.496], ["O", 0.0665, 0.3827, 0.6181], ["O", 0.3473, 0.7703, 0.6568], ["O", 0.1164, 0.1577, 0.9939], ["O", 0.8975, 0.3024, 0.8832], ["O", 0.019, 0.5149, 0.9104], ["O", 0.2615, 0.5087, 0.9367], ["Ta", 0.2814, 0.7791, 0.6068], ["O", 0.1684, 0.6504, 0.7256], ["O", 0.6896, 0.5515, 0.7833], ["Hf", 0.4116, 0.6509, 0.5426], ["O", 0.133, 0.7303, 0.6065], ["Hf", 0.3366, 0.1237, 0.8948], ["O", 0.895, 0.6597, 0.5922], ["O", 0.5955, 0.7373, 0.637], ["O", 0.4524, 0.5537, 0.796], ["Hf", 0.3983, 0.0305, 0.5815], ["Ta", 0.8481, 0.8415, 0.9273], ["O", 0.8873, 0.1245, 0.8368], ["Hf", 0.2068, 0.8019, 0.8466], ["O", 0.5685, 0.7982, 0.7921], ["O", 0.0203, 0.3093, 0.948], ["Ta", 0.4976, 0.8334, 0.6615], ["O", 0.551, 0.0538, 0.5545], ["O", 0.3777, 0.3626, 0.981], ["O", 0.6075, 0.1296, 0.9795], ["O", 0.3701, 0.4584, 0.8707], ["Hf", 0.0128, 0.5612, 0.7103], ["O", 0.5226, 0.4642, 0.9287], ["O", 0.6264, 0.6276, 0.9767], ["O", 0.7376, 0.7374, 0.9149], ["O", 0.3019, 0.9398, 0.8708], ["O", 0.579, 0.6072, 0.7066], ["O", 0.4586, 0.3123, 0.5416], ["Ta", 0.3847, 0.3863, 0.9253], ["O", 0.6262, 0.1671, 0.4622], ["O", 0.7161, 0.3358, 0.8307], ["O", 0.8822, 0.8781, 0.4643], ["Hf", 0.6127, 0.0964, 0.9222], ["O", 0.9909, 0.7452, 0.6979], ["O", 0.9839, 0.7479, 0.9369], ["Hf", 0.2832, 0.6095, 0.7712], ["O", 0.8522, 0.5397, 0.6977], ["O", 0.9546, 0.0973, 0.4817], ["Ta", 0.2501, 0.3837, 0.6981], ["Ta", 0.7735, 0.2189, 0.8597], ["O", 0.6775, 0.841, 0.5675], ["O", 0.9777, 0.8062, 0.5339], ["O", 0.2443, 0.9409, 0.6063], ["Hf", 0.7183, 0.6937, 0.5927], ["Hf", 0.5664, 0.6468, 0.7619], ["Ta", 0.0923, 0.0172, 0.6168], ["O", 0.3187, 0.6183, 0.5926], ["O", 0.2839, 0.4214, 0.6447], ["O", 0.8187, 0.0078, 0.5343], ["Hf", 0.0029, 0.037, 0.8642], ["O", 0.7286, 0.9748, 0.9366], ["O", 0.1938, 0.1093, 0.7691], ["O", 0.2728, 0.6218, 0.51], ["Ta", 0.6673, 0.9621, 0.5341], ["O", 0.1618, 0.7438, 0.7903], ["Hf", 0.7592, 0.5052, 0.8318], ["Ta", 0.9051, 0.4156, 0.9213], ["Ta", 0.4426, 0.583, 0.8517], ["Ta", 0.0857, 0.7904, 0.7425], ["O", 0.3241, 0.4765, 0.7319], ["Hf", 0.4473, 0.8898, 0.7599], ["O", 0.1687, 0.1615, 0.4628], ["O", 0.0891, 0.6839, 0.8629], ["O", 0.0706, 0.5494, 0.561], ["O", 0.3984, 0.7275, 0.7499], ["O", 0.1516, 0.3727, 0.4779], ["O", 0.4019, 0.8501, 0.9672], ["Ta", 0.2331, 0.0688, 0.7157], ["O", 0.5427, 0.8723, 0.8676], ["O", 0.385, 0.8099, 0.5637], ["O", 0.9589, 0.8589, 0.7692], ["O", 0.6664, 0.0759, 0.8587], ["O", 0.5348, 0.0122, 0.7905], ["O", 0.6189, 0.9161, 0.4856], ["O", 0.4068, 0.3638, 0.453], ["O", 0.3554, 0.9114, 0.4542], ["Ta", 0.9741, 0.9576, 0.516], ["O", 0.1674, 0.5172, 0.7992], ["O", 0.6769, 0.6236, 0.4592], ["O", 0.2507, 0.4203, 0.5644], ["O", 0.1669, 0.0658, 0.6647], ["O", 0.8679, 0.8759, 0.9829], ["Hf", 0.4086, 0.8487, 0.9065], ["O", 0.4763, 0.6814, 0.9003], ["O", 0.2461, 0.2659, 0.9176], ["O", 0.9997, 0.1456, 0.6193], ["O", 0.7783, 0.643, 0.5321], ["O", 0.9936, 0.2861, 0.5396], ["O", 0.0028, 0.9039, 0.6337], ["Hf", 0.0254, 0.251, 0.485], ["O", 0.3704, 0.0025, 0.7183], ["Hf", 0.2624, 0.0291, 0.4834], ["O", 0.2513, 0.7582, 0.9054], ["O", 0.351, 0.1759, 0.6029], ["O", 0.0059, 0.0868, 0.92], ["O", 0.9066, 0.9072, 0.8825], ["O", 0.0582, 0.5845, 0.6531], ["Hf", 0.9458, 0.6475, 0.5353], ["Hf", 0.1333, 0.6403, 0.9228], ["O", 0.4787, 0.9553, 0.629], ["O", 0.1071, 0.9392, 0.8304], ["O", 0.1312, 0.6408, 0.9815], ["O", 0.3125, 0.9172, 0.7965], ["Hf", 0.3801, 0.3333, 0.591], ["O", 0.849, 0.6726, 0.8266], ["O", 0.9066, 0.3405, 0.4554], ["Ta", 0.1211, 0.1769, 0.9413], ["Ta", 0.8348, 0.7675, 0.783], ["Ta", 0.6798, 0.4081, 0.6059], ["O", 0.7047, 0.4262, 0.5543], ["O", 0.9219, 0.4644, 0.8269], ["O", 0.7655, 0.8901, 0.8092]]}, "structure_after_r2scan": {"lattice_angstrom": [[11.81, 0.0, 0.0], [0.0, 11.81, 0.0], [0.0, 0.0, 34.303]], "sites_fractional": [["In", 0.9959, 0.0053, 0.4282], ["In", 0.2535, 0.2608, 0.4304], ["In", 0.9678, 0.4843, 0.433], ["In", 0.2749, 0.788, 0.4177], ["In", 0.503, 0.0211, 0.4275], ["In", 0.7271, 0.2643, 0.4335], ["In", 0.4946, 0.5, 0.4341], ["In", 0.7593, 0.768, 0.4456], ["P", 0.1182, 0.383, 0.3888], ["P", 0.3737, 0.1355, 0.3827], ["P", 0.1185, 0.8836, 0.3827], ["P", 0.3785, 0.6274, 0.3882], ["P", 0.6227, 0.3908, 0.3851], ["P", 0.8628, 0.1335, 0.3892], ["P", 0.6293, 0.8749, 0.3924], ["P", 0.8693, 0.6349, 0.3921], ["In", 0.9978, 0.2503, 0.3458], ["In", 0.2542, 0.0062, 0.3421], ["In", 0.9956, 0.7431, 0.3446], ["In", 0.247, 0.4999, 0.3448], ["In", 0.5054, 0.2564, 0.3431], ["In", 0.749, 0.9987, 0.3459], ["In", 0.5086, 0.7564, 0.3452], ["In", 0.7574, 0.5085, 0.3447], ["P", 0.125, 0.125, 0.3012], ["P", 0.375, 0.375, 0.3012], ["P", 0.125, 0.625, 0.3012], ["P", 0.375, 0.875, 0.3012], ["P", 0.625, 0.125, 0.3012], ["P", 0.875, 0.375, 0.3012], ["P", 0.625, 0.625, 0.3012], ["P", 0.875, 0.875, 0.3012], ["In", 0.0, 0.0, 0.2582], ["In", 0.25, 0.25, 0.2582], ["In", 0.0, 0.5, 0.2582], ["In", 0.25, 0.75, 0.2582], ["In", 0.5, 0.0, 0.2582], ["In", 0.75, 0.25, 0.2582], ["In", 0.5, 0.5, 0.2582], ["In", 0.75, 0.75, 0.2582], ["P", 0.125, 0.375, 0.2152], ["P", 0.375, 0.125, 0.2152], ["P", 0.125, 0.875, 0.2152], ["P", 0.375, 0.625, 0.2152], ["P", 0.625, 0.375, 0.2152], ["P", 0.875, 0.125, 0.2152], ["P", 0.625, 0.875, 0.2152], ["P", 0.875, 0.625, 0.2152], ["In", 0.0, 0.25, 0.1721], ["In", 0.25, 0.0, 0.1721], ["In", 0.0, 0.75, 0.1721], ["In", 0.25, 0.5, 0.1721], ["In", 0.5, 0.25, 0.1721], ["In", 0.75, 0.0, 0.1721], ["In", 0.5, 0.75, 0.1721], ["In", 0.75, 0.5, 0.1721], ["P", 0.125, 0.125, 0.1291], ["P", 0.375, 0.375, 0.1291], ["P", 0.125, 0.625, 0.1291], ["P", 0.375, 0.875, 0.1291], ["P", 0.625, 0.125, 0.1291], ["P", 0.875, 0.375, 0.1291], ["P", 0.625, 0.625, 0.1291], ["P", 0.875, 0.875, 0.1291], ["In", 0.0051, 0.9989, 0.0832], ["In", 0.252, 0.2433, 0.0844], ["In", 1.0, 0.5021, 0.0873], ["In", 0.2508, 0.7479, 0.0849], ["In", 0.5025, 0.9963, 0.0861], ["In", 0.7503, 0.2474, 0.0871], ["In", 0.5, 0.4975, 0.0871], ["In", 0.7512, 0.7505, 0.0866], ["P", 0.1282, 0.3812, 0.0454], ["P", 0.3736, 0.1081, 0.0414], ["P", 0.1346, 0.8733, 0.0389], ["P", 0.3744, 0.6147, 0.043], ["P", 0.621, 0.3677, 0.0448], ["P", 0.8643, 0.1194, 0.0419], ["P", 0.6254, 0.8697, 0.0426], ["P", 0.8773, 0.627, 0.0444], ["In", 0.9882, 0.2625, 0.0098], ["In", 0.2876, 0.9605, 0.9938], ["In", 0.0067, 0.7424, 0.9999], ["In", 0.2519, 0.4927, 0.9983], ["In", 0.505, 0.2336, 0.0033], ["In", 0.7468, 0.9897, 0.9972], ["In", 0.5094, 0.7304, 0.0031], ["In", 0.7399, 0.5054, 0.0079], ["O", 0.4585, 0.9969, 0.9155], ["O", 0.1063, 0.921, 0.4811], ["O", 0.7757, 0.48, 0.9006], ["Hf", 0.0343, 0.5541, 0.8189], ["O", 0.454, 0.2174, 0.9123], ["O", 0.5626, 0.5788, 0.5616], ["O", 0.3613, 0.1483, 0.4719], ["Hf", 0.6288, 0.5758, 0.9174], ["Hf", 0.9558, 0.2479, 0.5922], ["O", 0.2958, 0.0072, 0.5331], ["O", 0.2404, 0.0312, 0.9405], ["Hf", 0.162, 0.4533, 0.5194], ["Ta", 0.6194, 0.9098, 0.8256], ["O", 0.1629, 0.0939, 0.8632], ["Hf", 0.7244, 0.5972, 0.687], ["O", 0.616, 0.3789, 0.4754], ["O", 0.0192, 0.5239, 0.4903], ["O", 0.3644, 0.1062, 0.8353], ["O", 0.6956, 0.2084, 0.9053], ["O", 0.2657, 0.1955, 0.7063], ["O", 0.7378, 0.6973, 0.7358], ["O", 0.6062, 0.5364, 0.858], ["Hf", 0.6507, 0.5177, 0.5103], ["Ta", 0.2424, 0.0209, 0.817], ["O", 0.9658, 0.5982, 0.7642], ["O", 0.7145, 0.501, 0.6268], ["O", 0.3362, 0.664, 0.8323], ["Hf", 0.1501, 0.4769, 0.6122], ["O", 0.7947, 0.2588, 0.6105], ["Hf", 0.4837, 0.2621, 0.4858], ["O", 0.0457, 0.9364, 0.5594], ["O", 0.7989, 0.7074, 0.6492], ["O", 0.8463, 0.4022, 0.9742], ["O", 0.5281, 0.3278, 0.617], ["O", 0.101, 0.387, 0.7052], ["Hf", 0.9679, 0.7288, 0.6402], ["O", 0.1417, 0.8918, 0.7293], ["O", 0.5451, 0.8358, 0.7088], ["O", 0.5001, 0.586, 0.4892], ["O", 0.0375, 0.3584, 0.6203], ["O", 0.3493, 0.7465, 0.6544], ["O", 0.1199, 0.1382, 0.9942], ["O", 0.8907, 0.2737, 0.8855], ["O", 0.0207, 0.4896, 0.9118], ["O", 0.2615, 0.4884, 0.9364], ["Ta", 0.2787, 0.7535, 0.6052], ["O", 0.1635, 0.6206, 0.7268], ["O", 0.7097, 0.566, 0.7906], ["Hf", 0.4119, 0.6228, 0.5397], ["O", 0.1229, 0.76, 0.6099], ["Hf", 0.3343, 0.1009, 0.8934], ["O", 0.8997, 0.6863, 0.588], ["O", 0.5929, 0.6911, 0.6398], ["O", 0.4595, 0.5226, 0.7962], ["Hf", 0.4004, 0.9985, 0.5777], ["Ta", 0.8489, 0.8187, 0.9266], ["O", 0.8902, 0.1014, 0.8359], ["Hf", 0.2093, 0.7742, 0.8461], ["O", 0.5583, 0.7701, 0.7921], ["O", 0.0172, 0.2853, 0.9493], ["Ta", 0.5006, 0.8034, 0.6589], ["O", 0.5476, 0.014, 0.5468], ["O", 0.3764, 0.3442, 0.9807], ["O", 0.6101, 0.1118, 0.9766], ["O", 0.3704, 0.4341, 0.8707], ["Hf", 0.0115, 0.5344, 0.7075], ["O", 0.5239, 0.4395, 0.9293], ["O", 0.6233, 0.6104, 0.9765], ["O", 0.7381, 0.7135, 0.9152], ["O", 0.3016, 0.9139, 0.8704], ["O", 0.5799, 0.5502, 0.7102], ["O", 0.4408, 0.3046, 0.5392], ["Ta", 0.3847, 0.3642, 0.9248], ["O", 0.5964, 0.1522, 0.457], ["O", 0.7228, 0.3151, 0.8279], ["O", 0.8852, 0.8917, 0.4571], ["Hf", 0.6121, 0.0703, 0.9196], ["O", 0.9859, 0.7159, 0.6996], ["O", 0.9844, 0.7263, 0.9367], ["Hf", 0.2807, 0.5776, 0.7697], ["O", 0.8525, 0.4987, 0.6979], ["O", 0.95, 0.0823, 0.4914], ["Ta", 0.2501, 0.3501, 0.698], ["Ta", 0.7722, 0.1945, 0.8573], ["O", 0.6665, 0.7962, 0.5691], ["O", 0.9427, 0.7614, 0.5129], ["O", 0.2585, 0.9222, 0.604], ["Hf", 0.7228, 0.6573, 0.5957], ["Hf", 0.5637, 0.6193, 0.7616], ["Ta", 0.0943, 0.9666, 0.6134], ["O", 0.2972, 0.5962, 0.591], ["O", 0.2808, 0.3868, 0.6444], ["O", 0.8159, 0.9656, 0.5364], ["Hf", 0.0036, 0.0129, 0.8637], ["O", 0.7285, 0.9522, 0.935], ["O", 0.1931, 0.081, 0.7693], ["O", 0.2813, 0.5593, 0.5096], ["Ta", 0.6677, 0.9149, 0.5343], ["O", 0.1556, 0.7085, 0.7918], ["Hf", 0.7721, 0.4813, 0.8372], ["Ta", 0.9058, 0.3912, 0.9224], ["Ta", 0.4451, 0.5573, 0.8512], ["Ta", 0.0738, 0.7595, 0.7453], ["O", 0.3227, 0.4434, 0.7321], ["Hf", 0.4425, 0.861, 0.7584], ["O", 0.1311, 0.1289, 0.4509], ["O", 0.0965, 0.6526, 0.8635], ["O", 0.0724, 0.5377, 0.5636], ["O", 0.3994, 0.6941, 0.7489], ["O", 0.1568, 0.326, 0.4815], ["O", 0.4031, 0.8324, 0.967], ["Ta", 0.2242, 0.033, 0.7145], ["O", 0.5405, 0.8504, 0.8669], ["O", 0.379, 0.7801, 0.5602], ["O", 0.943, 0.8123, 0.7714], ["O", 0.6692, 0.0481, 0.8553], ["O", 0.5356, 0.9813, 0.7873], ["O", 0.6452, 0.8541, 0.4863], ["O", 0.3941, 0.3624, 0.4506], ["O", 0.3546, 0.9153, 0.4491], ["Ta", 0.9648, 0.9216, 0.5113], ["O", 0.1757, 0.4842, 0.8009], ["O", 0.7336, 0.6085, 0.4712], ["O", 0.2301, 0.3778, 0.5683], ["O", 0.1615, 0.0183, 0.6645], ["O", 0.8713, 0.8613, 0.9815], ["Hf", 0.4078, 0.8256, 0.9065], ["O", 0.4786, 0.6583, 0.8998], ["O", 0.2423, 0.2439, 0.917], ["O", 0.0419, 0.114, 0.6057], ["O", 0.7816, 0.5673, 0.5465], ["O", 0.9902, 0.2895, 0.5381], ["O", 0.9751, 0.8981, 0.639], ["Hf", 0.0084, 0.2355, 0.4838], ["O", 0.3615, 0.9661, 0.7159], ["Hf", 0.2507, 0.0171, 0.4802], ["O", 0.2538, 0.7342, 0.9054], ["O", 0.3622, 0.1449, 0.5999], ["O", 0.0062, 0.0644, 0.9194], ["O", 0.9069, 0.8843, 0.8819], ["O", 0.0585, 0.5732, 0.6499], ["Hf", 0.9388, 0.6135, 0.5356], ["Hf", 0.1357, 0.616, 0.9229], ["O", 0.4918, 0.9209, 0.6241], ["O", 0.1074, 0.9117, 0.8306], ["O", 0.1353, 0.6261, 0.9817], ["O", 0.3096, 0.8852, 0.7961], ["Hf", 0.3756, 0.3037, 0.5915], ["O", 0.8682, 0.6391, 0.8322], ["O", 0.8922, 0.3272, 0.4546], ["Ta", 0.1211, 0.154, 0.9411], ["Ta", 0.822, 0.7104, 0.7848], ["Ta", 0.6761, 0.363, 0.6024], ["O", 0.6789, 0.3756, 0.5503], ["O", 0.9308, 0.4311, 0.8299], ["O", 0.7572, 0.837, 0.8111]]}, "definitions": "The barrier for holes is the channel's valence edge less the insulator's, and that for electrons is the insulator's conduction edge less the channel's. By our own rule, the glass's valence edge passes over one filled level for every 20 anions, which in oxides usually puts it 0.2 to 0.7 eV under the highest, and with nitrogen can put it further. Its conduction edge passes over up to as many empty levels that are spread over fewer than ten atoms.", "run_times": ["r²SCAN and HSE06 on the channel's crystal in our DFT code (8 atoms): 28 s on 16 vCPUs (AMD EPYC).", "melt, quench and vibrations of the glass with PET-MAD, 6 runs (96 atoms): 2,324 to 2,488 s each on 4 vCPUs (AMD EPYC).", "r²SCAN relaxation of the glass in our DFT code, 6 runs (96 atoms): 133 to 468 s each on 16 vCPUs (AMD EPYC, Intel Xeon).", "levels of the glass in our DFT code, once with HSE06 and twice with dielectric-dependent PBE0, 6 runs (96 atoms): 323 to 641 s each on 16 vCPUs (AMD EPYC, Intel Xeon).", "melt and quench of the insulator on the channel with PET-MAD, 10 runs (244 atoms): 1,042 to 1,376 s each on 16 vCPUs (AMD EPYC).", "r²SCAN relaxation of the stack in our DFT code, 10 runs (244 atoms): 355 to 905 s each on 16 vCPUs (AMD EPYC, Intel Xeon)."]}